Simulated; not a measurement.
{"formula": "AgCu2GeF8", "space_group": "P-1", "property": "magnetic moments under pressure", "method": {"name": "r²SCAN, from cells of slightly less and more volume with the shape and atoms relaxed, at 0 K", "program": "dft", "known_error": "In our tests of r²SCAN on three strongly magnetic metals, the net moment's fall with pressure was within 12% of the measured one in two of them, but three times too small in YFe₂, and in 29 crystals whose d ln m/d ln V was 1 or more, another meta-GGA found no magnetic order in half, and typically differed by a factor of two in the rest."}, "notes": ["The remaining notes are on the crystal's structure and ground state.", "Without a U, r²SCAN can turn an insulating oxide or halide with moments into a metal.", "r²SCAN can give a metal moments that are too large, or that the real one lacks, and can choose the wrong order."], "caution": "The crystal's structure or ground state is in some doubt; see the notes after the results.", "values": {"log_moment_slope_with_log_volume": -0.27, "hydrostatic_bulk_modulus_GPa": 37.5}, "structure": {"cell": {"a": 4.558, "b": 4.957, "c": 7.105, "alpha": 77.58, "beta": 82.79, "gamma": 82.65}, "sites": [["Ag", "1a", 0, 0, 0], ["Cu", "2i", 0.404, 0.4954, 0.2171], ["Ge", "1b", 0, 0, 0.5], ["F", "2i", 0.1948, 0.8149, 0.7016], ["F", "2i", 0.2641, 0.8426, 0.3324], ["F", "2i", 0.2242, 0.2853, 0.4657], ["F", "2i", 0.3571, 0.2991, 1.0018]], "relaxed_in": "r²SCAN", "starting_structure": "a calculated one from the Alexandria database"}, "ground_state": {"method": "r²SCAN", "program": "dft", "energy_above_hull_meV_per_atom": 80, "magnetic_order": "ferromagnetic", "kind_of_order_is_decided_in_this_method": false}, "notes_on_the_results": {"notes": ["With 2% less and more volume (steps of 0.02 in ln V), and the shape and atoms relaxed, in the same magnetic order, the pressure changes by +0.81 and −0.69 GPa, which is a bulk modulus of 37.5 GPa. Each 1% of volume changes a by 0.56%, b by 0.27% and c by 0.04%, and the angles too.", "The integral of the spin density's size, which is 0.09 μB per atom, changes by +0.50% when squeezed and by −0.57% when stretched, so d ln m/d ln V is −0.27. The net moment doesn't change.", "The remaining notes are on the crystal's structure and ground state.", "The magnetic order is undecided, since the lowest states are too close to rank with confidence.", "The ground state's Fermi level lies about 0.2 eV above a gap of about 0.9 eV, with 1 electron between them for every 12 atoms, and about 0.2 eV below a gap of about 0.6 eV, with 1 hole between them for every 12 atoms."]}, "run_times": {"this_property": ["r²SCAN relaxation in a fixed cell, 11 runs (12 atoms, 640 k-points, spin-polarised): from 45 s (1 step) to 1.9 min (5 steps) on 16 vCPUs (AMD EPYC), summing to 16 min."]}}